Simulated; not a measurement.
{"material": "In₀.₀₆₂₅Al₀.₁₂₅Ga₀.₈₁₂₅N/In₀.₁₂₅Al₀.₅Ga₀.₃₇₅N on GaN(0001)", "family": "junctions of wurtzite nitrides and oxides", "design": {"substrate": "GaN", "face": "0001", "first": "In0.0625Al0.125Ga0.8125N", "second": "In0.125Al0.5Ga0.375N"}, "junction": "In₀.₀₆₂₅Al₀.₁₂₅Ga₀.₈₁₂₅N/In₀.₁₂₅Al₀.₅Ga₀.₃₇₅N on GaN(0001)", "substrate": "GaN", "face": "0001", "method": "VASP. Each layer is strained to the substrate's lattice and relaxed in r²SCAN+rVV10. Its band edges are HSE06's, plus the shift that spin–orbit coupling gives the valence edge in r²SCAN. A superlattice of the two, relaxed in r²SCAN, lines them up. An alloy's conduction edge is the centre of its lowest unfolded valley.", "check_against_measurements": {"summary": "Against ten measured wurtzite junctions, all with GaN or ZnO as one side, changes in the barrier for holes were worse than predicting none. That comes from ScAlN on GaN, which missed a second-hand value (Jin et al., 2020, as quoted by Lonergan et al., 2026) by 0.79 eV. Our DFT code gives the same barrier within 0.01, and the cause is unchecked. Scandium was left out of these rules after that was seen. The other nine missed by 0.07 on average, where their measured barriers average only 0.11 and none is over 0.25, so they miss the bar too. Of four barriers for electrons, two came out at about half the measured value, and one at over twice it. Larger barriers are unchecked, and the gaps weren't scored.", "properties": {"barrier for electrons": {"bar": "missed, with only four measured junctions against the six needed, which were 0.18 eV off on barriers that average 0.33", "least_change_taken_as_resolved": "0.35 eV"}, "barrier for holes": {"bar": "missed, with an error in a change of 0.25 eV, or 0.09 without one junction with scandium, where predicting no change has 0.17 and the bar is half of that", "least_change_taken_as_resolved": "0.35 eV"}}, "failed": {"barrier for holes, counting one junction with scandium, which was then left out of the family": "an error in a change of 0.25 eV, against a bar of 0.09 and 0.17 for predicting no change"}}, "limits": "The atoms are at rest and the interfaces abrupt. Each layer is taken as coherent and uniform, whether or not it could be grown so. This method's gaps are mostly too small, by up to about 0.3 eV in cubic III–V compounds, 0.5 in cubic II–VI ones and 0.9 in ZnO, so it can close a narrow gap that is really open. On this polar face the layers' polarisation gives them fields. The barriers are the steps at the interfaces, without those. An alloy's small cell can split its top valence bands without any strain, which lifts its valence edge. The small cell also mixes the valleys, so the conduction edge can lie 0.3 eV above the cell's lowest level, and is then uncertain by about 0.1. The line-up is the mean over two cuts of the alloy's cell, of which the first is shown.", "definition": "A barrier is the step in energy that a carrier meets in passing from the first layer into the second, as the mean of the superlattice's two interfaces. For electrons it is the second layer's conduction edge less the first's, and for holes the first layer's valence edge less the second's.", "barriers_eV": {"HSE06": {"electrons": 0.218, "holes": 0.129}, "HSE06 with spin–orbit coupling": {"electrons": 0.218, "holes": 0.128}}, "alignment_as_calculated": "of type I, with both carriers in the first layer, though its smaller barrier is near enough to zero for the method's error to change the type", "fields_along_0001_in_the_superlattices_layers_MV_per_cm": [-0.7, 1.8], "first_layer": {"material": "In0.0625Al0.125Ga0.8125N", "cell": "one special quasirandom structure of 32 atoms", "unstrained_a_by_Vegards_law_A": 3.194, "mean_strain_in_plane_percent": -0.38, "strain_along_growth_axis_percent": 0.31, "mean_tensile_stress_in_plane_GPa": -1.6, "mean_bond_lengths_A": {"Al–N": 1.896, "Ga–N": 1.948, "In–N": 2.091}, "band_gap_eV": {"HSE06": 3.161, "HSE06 with spin–orbit coupling": 3.163}, "HSE06_valleys_above_conduction_edge_eV": {"Γ": [0.0], "U": [2.12, 2.12, 2.12], "K": [2.96], "M": [3.13, 3.1, 3.08]}, "r2SCAN_splitting_of_top_two_valence_bands_by_strain_and_the_cells_low_symmetry_eV": 0.028, "structure_before_relaxing": {"cell_A": [[6.364, 0.0, 0.0], [-3.182, 5.511, 0.0], [0.0, 0.0, 10.399]], "symbols": ["Al", "N", "Ga", "N", "Ga", "N", "Ga", "N", "Ga", "N", "Al", "N", "Ga", "N", "Ga", "N", "Ga", "N", "Ga", "N", "Ga", "N", "Ga", "N", "Ga", "N", "Ga", "N", "In", "N", "Ga", "N"], "positions_A": [[0.0, 1.837, 1.3], [0.0, 1.837, 3.25], [1.591, 0.919, 3.9], [1.591, 0.919, 0.65], [0.0, 1.837, 6.5], [0.0, 1.837, 8.45], [1.591, 0.919, 9.1], [1.591, 0.919, 5.85], [-1.591, 4.593, 1.3], [-1.591, 4.593, 3.25], [0.0, 3.674, 3.9], [0.0, 3.674, 0.65], [-1.591, 4.593, 6.5], [-1.591, 4.593, 8.45], [0.0, 3.674, 9.1], [0.0, 3.674, 5.85], [3.182, 1.837, 1.3], [3.182, 1.837, 3.25], [4.773, 0.919, 3.9], [4.773, 0.919, 0.65], [3.182, 1.837, 6.5], [3.182, 1.837, 8.45], [4.773, 0.919, 9.1], [4.773, 0.919, 5.85], [1.591, 4.593, 1.3], [1.591, 4.593, 3.25], [3.182, 3.674, 3.9], [3.182, 3.674, 0.65], [1.591, 4.593, 6.5], [1.591, 4.593, 8.45], [3.182, 3.674, 9.1], [3.182, 3.674, 5.85]]}, "structure_after_relaxing": {"cell_A": [[6.364, 0.0, 0.0], [-3.182, 5.511, 0.0], [0.0, 0.0, 10.408]], "symbols": ["Al", "N", "Ga", "N", "Ga", "N", "Ga", "N", "Ga", "N", "Al", "N", "Ga", "N", "Ga", "N", "Ga", "N", "Ga", "N", "Ga", "N", "Ga", "N", "Ga", "N", "Ga", "N", "In", "N", "Ga", "N"], "positions_A": [[0.005, 1.837, 1.309], [0.011, 1.872, 3.201], [1.584, 0.921, 3.892], [1.551, 0.938, 0.661], [-0.008, 1.85, 6.482], [-0.003, 1.843, 8.449], [1.587, 0.919, 9.103], [1.59, 0.919, 5.858], [-1.588, 4.602, 1.311], [-1.556, 4.585, 3.256], [-0.014, 3.659, 3.85], [-0.009, 3.629, 0.699], [-1.581, 4.579, 6.481], [-1.585, 4.589, 8.455], [-0.016, 3.662, 9.159], [-0.094, 3.616, 5.728], [3.173, 1.831, 1.3], [3.171, 1.831, 3.237], [4.781, 0.938, 3.855], [4.81, 0.946, 0.704], [3.191, 1.84, 6.494], [3.187, 1.836, 8.465], [4.779, 0.939, 9.157], [4.775, 1.026, 5.788], [1.588, 4.591, 1.307], [1.557, 4.573, 3.276], [3.197, 3.668, 3.866], [3.19, 3.672, 0.682], [1.578, 4.589, 6.516], [1.587, 4.594, 8.631], [3.199, 3.668, 9.145], [3.274, 3.621, 5.799]]}}, "second_layer": {"material": "In0.125Al0.5Ga0.375N", "cell": "one special quasirandom structure of 32 atoms", "unstrained_a_by_Vegards_law_A": 3.187, "mean_strain_in_plane_percent": -0.16, "strain_along_growth_axis_percent": 0.31, "mean_tensile_stress_in_plane_GPa": -0.4, "mean_bond_lengths_A": {"Al–N": 1.902, "Ga–N": 1.956, "In–N": 2.096}, "band_gap_eV": {"HSE06": 3.508, "HSE06 with spin–orbit coupling": 3.509}, "HSE06_valleys_above_conduction_edge_eV": {"Γ": [0.0], "U": [1.86, 1.82, 1.87], "K": [2.48], "M": [2.68, 2.69, 2.77]}, "r2SCAN_splitting_of_top_two_valence_bands_by_strain_and_the_cells_low_symmetry_eV": 0.135, "structure_before_relaxing": {"cell_A": [[6.364, 0.0, 0.0], [-3.182, 5.511, 0.0], [0.0, 0.0, 10.294]], "symbols": ["Al", "N", "Ga", "N", "Ga", "N", "Al", "N", "Ga", "N", "Al", "N", "In", "N", "Al", "N", "Al", "N", "Ga", "N", "Ga", "N", "Al", "N", "Al", "N", "In", "N", "Al", "N", "Ga", "N"], "positions_A": [[0.0, 1.837, 1.287], [0.0, 1.837, 3.217], [1.591, 0.919, 3.86], [1.591, 0.919, 0.643], [0.0, 1.837, 6.434], [0.0, 1.837, 8.364], [1.591, 0.919, 9.007], [1.591, 0.919, 5.79], [-1.591, 4.593, 1.287], [-1.591, 4.593, 3.217], [0.0, 3.674, 3.86], [0.0, 3.674, 0.643], [-1.591, 4.593, 6.434], [-1.591, 4.593, 8.364], [0.0, 3.674, 9.007], [0.0, 3.674, 5.79], [3.182, 1.837, 1.287], [3.182, 1.837, 3.217], [4.773, 0.919, 3.86], [4.773, 0.919, 0.643], [3.182, 1.837, 6.434], [3.182, 1.837, 8.364], [4.773, 0.919, 9.007], [4.773, 0.919, 5.79], [1.591, 4.593, 1.287], [1.591, 4.593, 3.217], [3.182, 3.674, 3.86], [3.182, 3.674, 0.643], [1.591, 4.593, 6.434], [1.591, 4.593, 8.364], [3.182, 3.674, 9.007], [3.182, 3.674, 5.79]]}, "structure_after_relaxing": {"cell_A": [[6.364, 0.0, 0.0], [-3.182, 5.511, 0.0], [0.0, 0.0, 10.316]], "symbols": ["Al", "N", "Ga", "N", "Ga", "N", "Al", "N", "Ga", "N", "Al", "N", "In", "N", "Al", "N", "Al", "N", "Ga", "N", "Ga", "N", "Al", "N", "Al", "N", "In", "N", "Al", "N", "Ga", "N"], "positions_A": [[-0.009, 1.838, 1.255], [-0.013, 1.874, 3.165], [1.597, 0.937, 3.791], [1.578, 0.974, 0.651], [0.01, 1.852, 6.438], [-0.003, 1.842, 8.436], [1.575, 0.937, 9.083], [1.597, 1.035, 5.736], [-1.568, 4.601, 1.24], [-1.464, 4.621, 3.195], [0.025, 3.673, 3.8], [0.048, 3.639, 0.636], [-1.546, 4.605, 6.498], [-1.56, 4.616, 8.623], [0.01, 3.663, 9.072], [0.143, 3.644, 5.702], [3.191, 1.812, 1.225], [3.199, 1.72, 3.092], [4.769, 0.907, 3.833], [4.785, 0.919, 0.618], [3.18, 1.819, 6.498], [3.172, 1.785, 8.467], [4.774, 0.915, 9.03], [4.776, 0.875, 5.829], [1.57, 4.61, 1.241], [1.464, 4.636, 3.11], [3.159, 3.662, 3.844], [3.138, 3.655, 0.716], [1.572, 4.588, 6.482], [1.529, 4.617, 8.398], [3.149, 3.671, 9.068], [3.063, 3.641, 5.961]]}}, "superlattice_before_relaxing": {"cell_A": [[6.364, 0.0, 0.0], [-3.182, 5.511, 0.0], [0.0, 0.0, 31.085]], "symbols": ["Al", "N", "Ga", "N", "Ga", "N", "Ga", "N", "Ga", "N", "Al", "N", "Ga", "N", "Ga", "N", "Ga", "N", "Ga", "N", "Ga", "N", "Ga", "N", "Ga", "N", "Ga", "N", "In", "N", "Ga", "N", "Al", "N", "Ga", "N", "Ga", "N", "Al", "N", "Ga", "N", "Ga", "N", "Ga", "N", "Ga", "N", "Al", "N", "Ga", "N", "Ga", "N", "Al", "N", "Ga", "N", "Al", "N", "In", "N", "Al", "N", "Al", "N", "Ga", "N", "Ga", "N", "Al", "N", "Al", "N", "In", "N", "Al", "N", "Ga", "N", "Al", "N", "Ga", "N", "Ga", "N", "Al", "N", "Al", "N", "Ga", "N", "Al", "N", "In", "N"], "positions_A": [[0.005, 1.837, 1.309], [0.011, 1.872, 3.201], [1.584, 0.921, 3.892], [1.551, 0.938, 0.661], [-0.008, 1.85, 6.482], [-0.003, 1.843, 8.449], [1.587, 0.919, 9.103], [1.59, 0.919, 5.858], [-1.588, 4.602, 1.311], [-1.556, 4.585, 3.256], [-0.014, 3.659, 3.85], [-0.009, 3.629, 0.699], [-1.581, 4.579, 6.481], [-1.585, 4.589, 8.455], [-0.016, 3.662, 9.159], [-0.094, 3.616, 5.728], [3.173, 1.831, 1.3], [3.171, 1.831, 3.237], [4.781, 0.938, 3.855], [4.81, 0.946, 0.704], [3.191, 1.84, 6.494], [3.187, 1.836, 8.465], [4.779, 0.939, 9.157], [4.775, 1.026, 5.788], [1.588, 4.591, 1.307], [1.557, 4.573, 3.276], [3.197, 3.668, 3.866], [3.19, 3.672, 0.682], [1.578, 4.589, 6.516], [1.587, 4.594, 8.631], [3.199, 3.668, 9.145], [3.274, 3.621, 5.799], [0.005, 1.837, 11.717], [0.011, 1.872, 13.609], [1.584, 0.921, 14.3], [1.551, 0.938, 11.069], [-1.588, 4.602, 11.719], [-1.556, 4.585, 13.664], [-0.014, 3.659, 14.258], [-0.009, 3.629, 11.107], [3.173, 1.831, 11.708], [3.171, 1.831, 13.645], [4.781, 0.938, 14.263], [4.81, 0.946, 11.112], [1.588, 4.591, 11.715], [1.557, 4.573, 13.684], [3.197, 3.668, 14.274], [3.19, 3.672, 11.09], [-0.009, 1.838, 16.867], [-0.013, 1.874, 18.777], [1.597, 0.937, 19.403], [1.578, 0.974, 16.263], [0.01, 1.852, 22.05], [-0.003, 1.842, 24.048], [1.575, 0.937, 24.695], [1.597, 1.035, 21.348], [-1.568, 4.601, 16.852], [-1.464, 4.621, 18.807], [0.025, 3.673, 19.412], [0.048, 3.639, 16.248], [-1.546, 4.605, 22.11], [-1.56, 4.616, 24.235], [0.01, 3.663, 24.684], [0.143, 3.644, 21.314], [3.191, 1.812, 16.837], [3.199, 1.72, 18.704], [4.769, 0.907, 19.445], [4.785, 0.919, 16.23], [3.18, 1.819, 22.11], [3.172, 1.785, 24.079], [4.774, 0.915, 24.642], [4.776, 0.875, 21.441], [1.57, 4.61, 16.853], [1.464, 4.636, 18.722], [3.159, 3.662, 19.456], [3.138, 3.655, 16.328], [1.572, 4.588, 22.094], [1.529, 4.617, 24.01], [3.149, 3.671, 24.68], [3.063, 3.641, 21.573], [-0.009, 1.838, 27.183], [-0.013, 1.874, 29.092], [1.597, 0.937, 29.719], [1.578, 0.974, 26.579], [-1.568, 4.601, 27.167], [-1.464, 4.621, 29.123], [0.025, 3.673, 29.727], [0.048, 3.639, 26.563], [3.191, 1.812, 27.153], [3.199, 1.72, 29.019], [4.769, 0.907, 29.761], [4.785, 0.919, 26.545], [1.57, 4.61, 27.168], [1.464, 4.636, 29.038], [3.159, 3.662, 29.772], [3.138, 3.655, 26.643]]}, "superlattice_after_relaxing": {"cell_A": [[6.364, 0.0, 0.0], [-3.182, 5.511, 0.0], [0.0, 0.0, 31.085]], "symbols": ["Al", "N", "Ga", "N", "Ga", "N", "Ga", "N", "Ga", "N", "Al", "N", "Ga", "N", "Ga", "N", "Ga", "N", "Ga", "N", "Ga", "N", "Ga", "N", "Ga", "N", "Ga", "N", "In", "N", "Ga", "N", "Al", "N", "Ga", "N", "Ga", "N", "Al", "N", "Ga", "N", "Ga", "N", "Ga", "N", "Ga", "N", "Al", "N", "Ga", "N", "Ga", "N", "Al", "N", "Ga", "N", "Al", "N", "In", "N", "Al", "N", "Al", "N", "Ga", "N", "Ga", "N", "Al", "N", "Al", "N", "In", "N", "Al", "N", "Ga", "N", "Al", "N", "Ga", "N", "Ga", "N", "Al", "N", "Al", "N", "Ga", "N", "Al", "N", "In", "N"], "positions_A": [[0.0, 1.847, 1.255], [0.007, 1.88, 3.17], [1.58, 0.924, 3.88], [1.553, 0.939, 0.639], [-0.004, 1.85, 6.491], [0.003, 1.843, 8.465], [1.593, 0.919, 9.119], [1.589, 0.921, 5.855], [-1.566, 4.602, 1.296], [-1.543, 4.588, 3.251], [-0.015, 3.658, 3.856], [0.002, 3.635, 0.586], [-1.581, 4.579, 6.477], [-1.581, 4.591, 8.462], [-0.013, 3.664, 9.169], [-0.091, 3.613, 5.736], [3.175, 1.815, 1.304], [3.175, 1.821, 3.243], [4.786, 0.941, 3.858], [4.804, 0.933, 0.652], [3.193, 1.843, 6.489], [3.189, 1.838, 8.473], [4.782, 0.941, 9.166], [4.782, 1.028, 5.796], [1.562, 4.596, 1.321], [1.545, 4.578, 3.288], [3.199, 3.669, 3.844], [3.177, 3.677, 0.804], [1.583, 4.588, 6.518], [1.592, 4.595, 8.641], [3.205, 3.669, 9.155], [3.276, 3.623, 5.789], [0.007, 1.839, 11.733], [0.007, 1.877, 13.63], [1.583, 0.925, 14.305], [1.558, 0.937, 11.098], [-1.584, 4.597, 11.748], [-1.553, 4.575, 13.709], [0.008, 3.663, 14.287], [-0.006, 3.63, 11.123], [3.183, 1.835, 11.732], [3.184, 1.837, 13.68], [4.79, 0.922, 14.296], [4.814, 0.949, 11.126], [1.593, 4.593, 11.72], [1.562, 4.574, 13.686], [3.182, 3.677, 14.317], [3.197, 3.673, 11.107], [-0.002, 1.843, 16.844], [-0.009, 1.877, 18.756], [1.599, 0.935, 19.388], [1.585, 0.959, 16.258], [0.008, 1.85, 22.043], [-0.009, 1.841, 24.044], [1.571, 0.937, 24.692], [1.596, 1.033, 21.337], [-1.561, 4.591, 16.842], [-1.462, 4.616, 18.795], [0.028, 3.671, 19.402], [0.04, 3.64, 16.184], [-1.547, 4.604, 22.107], [-1.564, 4.615, 24.232], [0.007, 3.662, 24.682], [0.142, 3.643, 21.305], [3.193, 1.816, 16.82], [3.197, 1.724, 18.686], [4.769, 0.903, 19.417], [4.788, 0.92, 16.254], [3.179, 1.817, 22.102], [3.169, 1.783, 24.074], [4.769, 0.914, 24.648], [4.775, 0.873, 21.422], [1.572, 4.599, 16.816], [1.464, 4.626, 18.693], [3.158, 3.662, 19.448], [3.153, 3.654, 16.285], [1.57, 4.588, 22.087], [1.526, 4.618, 24.005], [3.143, 3.669, 24.68], [3.061, 3.641, 21.565], [-0.01, 1.841, 27.191], [-0.011, 1.879, 29.103], [1.588, 0.921, 29.75], [1.572, 0.977, 26.574], [-1.573, 4.604, 27.161], [-1.467, 4.626, 29.104], [0.0, 3.679, 29.746], [0.044, 3.639, 26.561], [3.179, 1.813, 27.164], [3.182, 1.721, 29.034], [4.764, 0.913, 29.759], [4.778, 0.919, 26.557], [1.561, 4.607, 27.181], [1.453, 4.631, 29.058], [3.168, 3.673, 29.773], [3.13, 3.655, 26.645]]}, "run_times": ["r²SCAN+rVV10 relaxation of a strained layer in VASP, 2 runs (32 atoms): 1,391 to 1,562 s each on 16 vCPUs (AMD EPYC, Intel Xeon).", "r²SCAN and HSE06 levels of a strained layer in VASP, 2 runs (32 atoms): 2,046 to 3,114 s each on 16 vCPUs (AMD EPYC).", "r²SCAN levels of a strained layer, without and with spin–orbit coupling, in VASP, 2 runs (32 atoms): 566 to 1,214 s each on 16 vCPUs (AMD EPYC).", "r²SCAN relaxation of the superlattice in VASP, 2 runs (96 atoms): 1,929 to 2,184 s each on 60 vCPUs (AMD EPYC, Intel Xeon)."]}